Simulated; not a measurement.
{"formula": "AuSb", "space_group": "Fm-3m", "property": "orbital make-up of the electronic states", "method": {"name": "r²SCAN, with Löwdin's projections of the states", "program": "our DFT code", "known_error": "In our tests on 61 crystals, our DFT code and VASP agreed within 0.05 eV on a centre and 1 point on a share nine times in ten, but another choice of orbitals often changes a share by 10 to 60% of itself, and typically moves a centre by 0.1 eV, or by 0.3 for an early metal's d and 0.7 for a metal's p."}, "notes": ["Our DFT code projects the states on free atoms' orbitals, made orthogonal by Löwdin's method, and our own script averages over energy, so counts and shares are approximate.", "A shell's centre is the mean energy of the middle 80% of its filled states, over all its element's atoms, and its marks are the means around their 10% and 90% points. Its count includes its share of the bonds, so a formally empty shell has one too.", "Energies are from the Fermi level, and states are counted down to −12 eV, or −17 for Sb 5s and Sb 5p. A shell may have gaps between its marks, so its centre is a mean and needn't be a level. Weight in a distant band can pull a mark far out, and the centre too.", "Densities of states are of both spins, and are converged to about 5%, except beside narrow peaks and in dips. Those at the Fermi level are averaged over about 0.1 eV, so beside a steep edge they take in its tail.", "The rest of the states lies in shells that aren't named, such as most elements' outer s, or in no orbital, as between the atoms. Most metals' empty p shells aren't projected on, so their neighbours' counts and shares take in part of that weight.", "These states are calculated without spin–orbit coupling, which would split Au 5d and Sb 5p."], "structure": {"cell": {"a": 5.7}, "sites": [["Au", "4a", 0, 0, 0], ["Sb", "4b", 0.5, 0.5, 0.5]], "relaxed_in": "r²SCAN", "starting_structure": "a calculated one from the Alexandria database"}, "values": {"filled_shells": {"Au 5d": {"electrons_per_atom": 9.6, "centre_eV": -4.88, "lower_mark_eV": -5.9, "upper_mark_eV": -3.5}, "Sb 5s": {"electrons_per_atom": 1.9, "centre_eV": -9.31, "lower_mark_eV": -11.1, "upper_mark_eV": -2.7}, "Sb 5p": {"electrons_per_atom": 3.4, "centre_eV": -3.48, "lower_mark_eV": -6.4, "upper_mark_eV": -0.5}}, "states_at_the_fermi_level_per_eV_per_atom": 0.47, "mean_states_per_eV_per_atom_in_ranges_from_the_fermi_level": {"−1.5 to 0 eV": 0.47, "−0.3 to 0 eV": 0.47, "0 to 0.3 eV": 0.47, "0 to 1.5 eV": 0.45}, "shares_at_the_fermi_level_percent": {"Sb 5p": 71, "Au 5d": 14, "Sb 5s": 4, "the rest": 12}, "states_at_the_fermi_level_per_eV_per_atom_of_its_element": {"Au 5d": 0.13, "Sb 5s": 0.034, "Sb 5p": 0.66}}, "ground_state": {"method": "r²SCAN", "program": "our DFT code", "energy_above_hull_meV_per_atom": 27, "magnetic_order": "none"}, "notes_on_the_results": {"notes": ["Within 1.5 eV of the Fermi level the density of states, per eV and atom and averaged over about 0.1 eV, is highest (0.49) at +0.70 eV. Within 1.5 eV of the Fermi level it is lowest (0.40) at the upper end of that range.", "The remaining notes are on the crystal's structure and ground state.", "The crystal's relaxation began in space group Pnma with 8 atoms in the primitive cell, and ended within 0.03 Å of the higher symmetry of space group Fm-3m."]}, "run_times": {"this_property": ["Our DFT code, r²SCAN single point with density of states (2 atoms, 11×11×11 k-mesh, 20×20×20 k-mesh for the density of states): 14 s on 4 vCPUs (Intel Xeon)."]}}